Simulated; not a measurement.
{"formula": "Ba2SrV2O8", "space_group": "R-3m", "property": "dielectric response", "method": {"name": "r²SCAN perturbation theory, at 0 K", "program": "dft"}, "notes": ["The indices and the reflectance, at normal incidence, hold well below the gap and above the vibrations, and the polarisability is by Clausius and Mossotti's relation. A single permittivity is a mean over directions, and the single index and the reflectance follow from the mean electronic permittivity. The principal indices are listed lowest first, and the birefringence is their spread.", "Tensors have x along a and y in the plane of a and b, and a Born tensor is that of the atom at its site's listed position, with a row for each direction of the field. An element's sites are numbered in the structure's order.", "The listed frequencies are harmonic, at Γ and transverse, with each degenerate set given once, and a negative one is imaginary. Stability away from Γ wasn't calculated.", "The remaining notes are on the crystal's structure and ground state.", "In our tests on thirteen oxides of pentavalent V, the gap in r²SCAN was from 13% narrower than the measured one to 30% wider, and more often wider."], "caution": "Some of these results are doubtful; see the notes after them.", "structure": {"cell": {"a": 5.742, "c": 21.05}, "sites": [["Ba", "6c", 0, 0, 0.2033], ["Sr", "3a", 0, 0, 0], ["V", "6c", 0, 0, 0.4037], ["O", "6c", 0, 0, 0.3237], ["O", "18h", 0.163, 0.837, 0.5694]], "relaxed_in": "r²SCAN", "starting_structure": "a calculated one from the Open Quantum Materials Database"}, "values": {"static_permittivity": null, "electronic_permittivity": 3.65, "ionic_permittivity": null, "refractive_index": 1.91, "principal_refractive_indices": [1.902, 1.902, 1.929], "birefringence": 0.027, "reflectance_below_the_gap": 0.098, "electronic_polarisability_Å3_per_formula_unit": 22.4, "static_permittivity_tensor": null, "electronic_permittivity_tensor": [[3.62, 0, 0], [0, 3.62, 0], [0, 0, 3.72]], "born_charges_e": [{"site": "Ba", "mean": 3.04, "tensor": [[2.76, 0, 0], [0, 2.76, 0], [0, 0, 3.61]]}, {"site": "Sr", "mean": 2.59, "tensor": [[2.78, 0, 0], [0, 2.78, 0], [0, 0, 2.21]]}, {"site": "V", "mean": 3.4, "tensor": [[3.34, 0, 0], [0, 3.34, 0], [0, 0, 3.5]]}, {"site": "O1", "mean": -1.82, "tensor": [[-0.91, 0, 0], [0, -0.91, 0], [0, 0, -3.64]]}, {"site": "O2", "mean": -1.97, "tensor": [[-2.61, 0.72, 0.6], [0.72, -1.78, -0.35], [0.63, -0.36, -1.52]]}], "infrared_active_frequencies_cm-1": [-46, 100, 141, 158, 176, 344, 360, 380, 796, 832, 902], "permittivity_that_each_adds": null, "other_optical_frequencies_cm-1": [104, 112, 113, 123, 127, 137, 190, 325, 382, 418, 793, 853, 882], "highest_polar_longitudinal_frequency_cm-1": 975}, "ground_state": {"method": "r²SCAN", "program": "dft", "energy_above_hull_meV_per_atom": 16, "magnetic_order": "none"}, "notes_on_the_results": {"notes": ["The static permittivity is too unsure to count as a result. A vibration at Γ is imaginary, at 46i cm⁻¹, so in r²SCAN the crystal would distort, unless zero-point motion or heat holds it. The ions' response holds only at a minimum. Moving the atoms along the vibration at 46i cm⁻¹ would lower the space group to Cm or C2, or further, depending on how its components are combined. From the electrons and the real vibrations alone, the static permittivity would be 13.0 in the plane of a and b and 10.1 along c, with a mean of 12.0. That leaves out a polar vibration that came out imaginary or at zero, so a real crystal's value may be far higher for a field along that vibration's dipole.", "The lowest optical vibration's kinetic energy is 49% O and 48% Sr, and the highest one's 87% O and 13% V.", "By site, the lowest vibration's kinetic energy is 48% Sr and 39% O1.", "The structure's symmetry forbids piezoelectricity.", "The remaining notes are on the crystal's structure and ground state.", "Another structure of this formula, one from the Materials Project in space group R3m, lies 7 meV per atom below the crystal."], "on_the_method": {"known_error": "In our tests against measurements, in r²SCAN, electronic permittivities under 5, in transition metals' compounds, were typically 10% off (4 crystals)."}}, "run_times": {"this_property": ["r²SCAN DFPT Γ-point phonons, permittivity and Born charges with their ground state (13 atoms, 4×4×4 k-mesh, further k-points of its own for the field's response): 40 s on 16 vCPUs (Intel Xeon)."]}}